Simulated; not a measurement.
{"formula": "Zn2OS", "space_group": "I-42d", "property": "Seebeck coefficient against doping and temperature", "of": {"carriers": "holes"}, "method": {"name": "Boltzmann equation at a constant relaxation time, on HSE06's bands with spin–orbit coupling, as our own script fitted them to its levels and r²SCAN's", "program": "The DFT code and BoltzTraP2 26.3.1", "known_error": "In our only tests with gaps over 1 eV in r²SCAN, on three oxides and TiCoSb, whose gaps reach 2.2 eV, it fell short of all 14 measured coefficients, typically by a third."}, "notes": ["BoltzTraP2 interpolated the bands from 127 k-points that symmetry leaves distinct, and misses further points near the edges by about 1 meV.", "Each mass is that of one parabolic band with as many holes and the same conductivity or Seebeck coefficient.", "The values without an axis are for grains of all orientations side by side.", "While one sign of carrier conducts, the coefficient depends on how the relaxation time changes with energy, and not on its length. The second set of values has scattering in proportion to the density of states, which in doped crystals missed measurements by more, nearly always falling short, and sometimes had the wrong sign.", "Doping only moves the Fermi level in the static crystal's bands, which is crude at 10²¹ per cm³. Phonon drag and polarons are left out, and whether the crystal can be so doped or so heated isn't calculated.", "The remaining notes are on the crystal's structure and ground state.", "The gap of an oxide of Zn, Cd, In or tetravalent Sn in r²SCAN is often half the real one."], "values": {"net_doping_per_cm3": [1e+18, 1e+19, 1e+20, 1e+21], "seebeck_coefficient_microvolt_per_K": {"300 K": [562, 367, 192, 84], "600 K": [701, 504, 312, 156], "900 K": [784, 586, 391, 215]}, "seebeck_coefficient_with_scattering_by_density_of_states_microvolt_per_K": {"300 K": [474, 278, 106, 34], "600 K": [596, 399, 210, 73], "900 K": [676, 478, 284, 121]}, "seebeck_coefficient_by_axis_microvolt_per_K": {"a": {"300 K": [611, 414, 233, 96], "600 K": [735, 538, 343, 169], "900 K": [804, 606, 409, 223]}, "c": {"300 K": [540, 344, 168, 69], "600 K": [673, 476, 286, 141], "900 K": [764, 566, 372, 204]}}, "conductivity_over_relaxation_time_1e18_per_ohm_m_s": {"300 K": [0.021, 0.2, 1.8, 13], "600 K": [0.015, 0.15, 1.5, 12], "900 K": [0.013, 0.13, 1.3, 12]}, "conductivity_over_relaxation_time_by_axis_1e18_per_ohm_m_s": {"a": {"300 K": [0.0099, 0.099, 1.0, 11], "600 K": [0.01, 0.1, 1.0, 10], "900 K": [0.0097, 0.097, 0.97, 9.5]}, "c": {"300 K": [0.043, 0.42, 3.4, 18], "600 K": [0.025, 0.25, 2.3, 17], "900 K": [0.019, 0.19, 1.8, 16]}}, "fermi_level_below_the_valence_band_top_eV": {"300 K": [-0.1, -0.04, 0.03, 0.14], "600 K": [-0.28, -0.16, -0.04, 0.12], "900 K": [-0.49, -0.31, -0.13, 0.07]}, "conductivity_mass_in_electron_masses": {"300 K": [1.4, 1.4, 1.6, 2.1], "600 K": [1.9, 1.9, 1.9, 2.3], "900 K": [2.2, 2.2, 2.2, 2.4]}, "seebeck_mass_in_electron_masses": {"300 K": [1.7, 1.7, 1.9, 2.9], "600 K": [2.5, 2.5, 2.6, 3.2], "900 K": [3.2, 3.2, 3.2, 3.6]}, "highest_power_factor_over_relaxation_time_1e10_W_per_m_K2_s": {"300 K": 9.2, "600 K": 30, "900 K": 53}, "doping_at_that_power_factor_per_cm3": {"300 K": 1e+21, "600 K": 1e+21, "900 K": 1e+21}, "seebeck_coefficient_at_that_power_factor_microvolt_per_K": {"300 K": 84, "600 K": 156, "900 K": 215}, "with_a_coefficient_of_at_least_100_microvolt_per_K": {"highest_power_factor_over_relaxation_time_1e10_W_per_m_K2_s": {"300 K": 9.0}, "doping_at_that_power_factor_per_cm3": {"300 K": 6e+20}, "seebeck_coefficient_at_that_power_factor_microvolt_per_K": {"300 K": 100}}, "gap_of_these_bands_eV": 2.56}, "structure": {"cell": {"a": 4.958, "c": 9.901}, "sites": [["Zn", "8d", 0.1943, 0.25, 0.125], ["O", "4a", 0, 0, 0], ["S", "4b", 0, 0, 0.5]], "relaxed_in": "r²SCAN", "starting_structure": "a calculated one from the Open Quantum Materials Database"}, "ground_state": {"method": "r²SCAN", "program": "dft", "energy_above_hull_meV_per_atom": 65, "magnetic_order": "none"}, "notes_on_the_results": {"notes": ["The bands are r²SCAN's, corrected by a fit to HSE06's own levels at 42 k-points. Near the edges the fit misses a point that is left out of it by about 4 meV, on average.", "The bands have a gap of 2.56 eV, against a gap of 1.72 eV in r²SCAN with spin–orbit coupling.", "Within 0.3 eV of their top, the valence bands have maxima at Γ (one valley) and at Γ (one valley, shared by 2 bands, 0.27 eV lower).", "The highest power factor is sought among the dopings of 10¹⁷ to 10²¹ per cm³ that give the coefficient the carriers' own sign, and leave the Fermi level within 0.5 eV of the gap. At 300, 600 and 900 K it is still rising at one of those limits. At 300 K its coefficient is under 100 μV/K in size, so the carriers' own conduction of heat would leave a poor thermoelectric."]}, "run_times": {"this_property": ["r²SCAN+SOC single point with band energies, 2 runs (8 atoms, 75 k-points): 9 s (bands at 48 k-points) and 14 s (bands at 83 k-points) on 16 vCPUs (AMD EPYC).", "r²SCAN+SOC single point with band energies, 3 runs (8 atoms, 75 k-points): from 9 s (bands at 5 k-points) to 15 s (bands at 20 k-points) on 4 vCPUs (AMD EPYC), summing to 35 s.", "Gaussian-process model of a hybrid's correction to the bands, 3 runs: 1 to 2 s each on 4 vCPUs (AMD EPYC), summing to 5 s.", "HSE06+SOC single point with band energies, 2 runs (8 atoms, 75 k-points, light settings): 55 s (bands at 12 k-points) and 64 s (bands at 18 k-points) on 16 vCPUs (AMD EPYC).", "BoltzTraP2, band interpolation and Boltzmann transport (8 atoms, 10 bands, 127 irreducible k-points): 7 s on 4 vCPUs (AMD EPYC).", "BoltzTraP2, band interpolation and search for valleys (8 atoms, 10 bands, 127 irreducible k-points): 3 s on 4 vCPUs (AMD EPYC).", "Together these used 41 vCPU-minutes."]}}